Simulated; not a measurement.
{"formula": "CdIn2GeN4", "space_group": "I-42m", "property": "electric field gradients and quadrupole couplings", "method": {"name": "r²SCAN", "program": "dft", "known_error": "In our tests on 74 crystals, 83 quadrupole couplings of various elements lay typically 10% from the measured ones, and within 25% four times in five, though small ones can be far off."}, "notes": ["The gradients are for atoms at rest. Vzz is the tensor's principal value of largest size. A coupling is the size of eQVzz/h, for the isotope's tabulated quadrupole moment Q (Stone, IAEA, INDC(NDS)-0833, 2021).", "Spin–orbit coupling is left out, which can move the gradients at and beside In. In our tests it moved some heavy elements' by next to nothing, and Bi's in Bi₂Se₃ by over half."], "caution": "Some of these results are doubtful; see the notes after them.", "values": {"sites": {"Cd": {"Vzz_1e21_V_per_m2": 11.0, "asymmetry": 0.0}, "In": {"Vzz_1e21_V_per_m2": 0.96, "asymmetry": 0.0, "Vzz_axis": "along c", "isotope": "115In", "quadrupole_coupling_size_MHz": 17.9, "highest_NQR_line_MHz": 2.99}, "Ge": {"Vzz_1e21_V_per_m2": -1.12, "asymmetry": 0.0, "isotope": "73Ge", "quadrupole_coupling_size_MHz": 5.32, "highest_NQR_line_MHz": 0.886}, "N": {"Vzz_1e21_V_per_m2": 2.36, "asymmetry": 0.85, "isotope": "14N", "quadrupole_coupling_size_MHz": 1.17, "highest_NQR_line_MHz": 1.12}}}, "structure": {"cell": {"a": 4.97, "c": 9.271}, "sites": [["Cd", "2a", 0, 0, 0], ["In", "4d", 0, 0.5, 0.25], ["Ge", "2b", 0, 0, 0.5], ["N", "8i", 0.2158, 0.2158, 0.3821]], "relaxed_in": "r²SCAN", "starting_structure": "a calculated one from the Alexandria database"}, "ground_state": {"method": "r²SCAN", "program": "dft", "energy_above_hull_meV_per_atom": 13, "magnetic_order": "none"}, "notes_on_the_results": {"notes": ["By Löwdin's projections, In's p orbital along the axis of Vzz holds 0.48 electrons, and the two across it 0.47 each on average. These counts move charge from anions to cations, so they compare only between sites with like neighbours, and to about 0.03 electron. In our tests an imbalance of under 0.2 electron followed the gradient poorly.", "Where the asymmetry is near 1, Vzz's sign and axis say little.", "The remaining notes are on the crystal's structure and ground state.", "In r²SCAN, a gap as narrow as this crystal's is often half the real one, or less."]}, "run_times": {"this_property": ["r²SCAN single point with electric field gradients (8 atoms, 400 k-points): 8 s on 4 vCPUs (AMD EPYC).", "r²SCAN single point (8 atoms, 400 k-points): 10 s on 4 vCPUs (AMD EPYC).", "Together these used 72 vCPU-seconds."]}}